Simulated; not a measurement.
{"formula": "La3Ru2Zn", "space_group": "P4/mmm", "property": "relaxed structure and formation energy", "method": {"name": "r²SCAN", "program": "dft", "known_error": "On alloys and other crystals with few anions or none in our tests, it missed measured formation enthalpies by 0.05 eV per atom and volumes by 1.5% on average. Its competing phases and elements may have used any of our builds. Put on one zero, their energies agreed within 0.13 meV per atom in nine of ten, but about one magnetic run in fifty ended in another state."}, "notes": ["A learned potential took the relaxation's first steps, and DFT finished it. No distortion of lower symmetry was looked for, except any that an order of spins or orbitals brings, so the crystal may be unstable against one.", "The hull is built from a list of measured and predicted phases of these elements, in the same method. Most of those were relaxed by a learned potential and then loosely by DFT, which in a few left the potential's cell as it was.", "In our tests the cohesive energies of 22 transition metals missed by 0.4 eV per atom on average, and a compound carries its elements' errors in proportion.", "The states at the Fermi level are averaged over about 0.1 eV.", "A label such as La1 counts that element's sites, in the structure's order.", "The formation energy is relative to double hcp La, hcp Ru and hcp Zn.", "Our list of phases has no other structure of this formula, so none was compared."], "structure": {"cell": {"a": 3.563, "c": 11.278}, "sites": [["La", "1a", 0, 0, 0], ["La", "2g", 0, 0, 0.314], ["Ru", "2h", 0.5, 0.5, 0.1655], ["Zn", "1d", 0.5, 0.5, 0.5]], "relaxed_in": "r²SCAN", "before_relaxation": {"source": "a calculated one from the Alexandria database", "space_group": "P4/mmm", "cell": {"a": 3.57, "c": 11.341}, "sites": [["La", "1a", 0, 0, 0], ["La", "2g", 0, 0, 0.3136], ["Ru", "2h", 0.5, 0.5, 0.1656], ["Zn", "1d", 0.5, 0.5, 0.5]]}}, "values": {"formation_energy_eV_per_atom": -0.186, "energy_above_hull_meV_per_atom": 182, "cohesive_energy_eV_per_atom": 4.5, "band_gap_eV": 0.0, "states_at_fermi_level_per_eV_per_atom": 0.78, "unenhanced_sommerfeld_coefficient_mJ_per_K2_per_mol_of_atoms": 1.84, "density_g_per_cm3": 7.94, "volume_Å3_per_atom": 23.86, "magnetic_order": "none", "dimensions_of_bonding": 3, "is_polar": false, "nearest_neighbours_Å": {"La–Ru": 3.03, "La–Zn": 3.28}, "neighbours": {"La1": "8 Ru at 3.14 Å and 6 La (2 at 3.54 and 4 at 3.56 Å)", "La2": "4 Ru at 3.03 Å, 4 Zn at 3.28 Å and 5 La (1 at 3.54 and 4 at 3.56 Å)", "Ru": "8 La (4 at 3.03 and 4 at 3.14 Å) and 4 Ru at 3.56 Å", "Zn": "8 La at 3.28 Å"}, "shortest_distances_of_other_pairs_Å": {"Zn–Zn": 3.56, "Ru–Zn": 3.77}, "lowest_mixture_of_other_formulas": [{"formula": "La5Ru3Zn2", "space_group": "I2_13", "share_of_atoms": 0.833, "formation_energy_eV_per_atom": -0.392, "structure_is_by_analogy": true}, {"formula": "LaRu", "space_group": "P6_3/mmc", "share_of_atoms": 0.167, "formation_energy_eV_per_atom": -0.244, "structure_is_from": "OQMD"}], "energy_above_that_mixture_meV_per_atom": 182}, "notes_on_the_results": {"notes": ["No lower state came from starting with parallel or opposed spins. The first, coarse run had moments, which died in the relaxation."]}, "run_times": {"relaxation_and_ground_state": ["The learned potential PET-MAD, first guess at the structure, which DFT may not use (6 atoms): 13 s on 4 vCPUs (AMD EPYC).", "r²SCAN single point, 17 runs: from 5 s (6 atoms, 256 k-points, light settings) to 49 s (12 atoms, 128 k-points, spin-polarised, light settings) on 4 vCPUs, summing to 7.0 min.", "r²SCAN relaxation, 3 runs (6 atoms): from 7 s (288 k-points, spin-polarised, 5 steps) to 13 s (588 k-points, 4 steps) on 16 vCPUs, summing to 27 s.", "r²SCAN single point with band energies (6 atoms, 324 k-points, bands at 156 k-points): 34 s on 4 vCPUs (Intel Xeon).", "Together these used 38 vCPU-minutes."]}}